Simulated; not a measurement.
{"material": "Cu(111) on Pt₂Si(112) (ThH₂ structure)", "family": "metal films on silicides and a germanide", "design": {"metal": "Cu(111)", "substrate": "Pt2Si(112)"}, "interface": "Cu(111) on Pt₂Si(112) (ThH₂ structure)", "metal_structure": "fcc", "model": "A clean film on a clean face, at 0 K. It is strained to a common cell with at least six of its atoms to a layer, and never to a smaller one or a multiple of that, even where the two lattices match, so it usually meets the face at many different sites. The work of adhesion is the work to part them, or twice the metal's surface energy if that is less. The contact angle follows from it by the Young–Dupré equation.", "method": "r²SCAN+rVV10 with PAW at 450 eV, in the DFT code. The learned potential PET-MAD searched for the face's reconstruction and the film's placing, and DFT relaxed the lowest that it found, with the ceramic's lower half held and the film's outer layers rigid. There is no dipole correction. Each material's crystal and surface energy, and an insulator's band edges, were calculated once beforehand, and aren't among this design's timed runs.", "check_against_measurements": {"summary": "No measurement of wetting was found for these crystals, so the values are unchecked. On insulating oxides and halides, the same method's changes were 0.73 J/m² off, against 0.84 for predicting none.", "properties": {}}, "work_of_adhesion_J_per_m2": 3.08, "work_to_part_J_per_m2": 3.08, "work_to_part_before_sides_relax_J_per_m2": 3.27, "work_to_part_by_PET_MAD_J_per_m2": 2.61, "given_back_as_sides_relax_J_per_m2": {"film": 0.14, "ceramic": 0.05}, "contact_angle_degrees": 48, "metal_surface_energy_J_per_m2": 1.85, "ceramic_surface_energy_mean_of_both_faces_J_per_m2": 1.81, "first_layer_above_highest_ceramic_atom_angstrom": 2.09, "first_layer_to_nearest_ceramic_atom": {"Cu–Si": {"least_angstrom": 2.34, "mean_angstrom": 2.88, "film_atoms": 16, "film_atoms_near_the_least": 6, "near_means_within_angstrom": 0.35}, "Cu–Pt": {"least_angstrom": 2.44, "mean_angstrom": 2.61, "film_atoms": 16, "film_atoms_near_the_least": 16, "near_means_within_angstrom": 0.35}}, "in_the_top_angstrom_of_a_cell_of_the_bare_face": "1 Si and 2 Pt", "area_angstrom2": 90.5, "film_principal_strains": [0.0497, -0.0183], "angle_as_laid_between_film_shortest_in_plane_bond_and_face_shortest_repeat_degrees": 15.3, "k_mesh": [4, 2, 1], "crystals": ["Pt₂Si is indexed in I4/mmm, with a = 3.935 Å, c = 5.933 Å, as DFT relaxed it. It started from the Crystallography Open Database's entry 1539010, which PET-MAD relaxed first."], "structure_relaxed_by_PET_MAD": {"cell_angstrom": [[-5.564, 4.067, 0.0], [-5.564, -12.201, 0.0], [0.0, 0.0, 27.493]], "elements": ["Si", "Si", "Si", "Si", "Pt", "Pt", "Pt", "Pt", "Pt", "Pt", "Pt", "Pt", "Si", "Si", "Si", "Si", "Pt", "Pt", "Pt", "Pt", "Pt", "Pt", "Pt", "Pt", "Si", "Si", "Si", "Si", "Pt", "Pt", "Pt", "Pt", "Pt", "Pt", "Pt", "Pt", "Pt", "Pt", "Pt", "Pt", "Pt", "Pt", "Pt", "Pt", "Si", "Si", "Si", "Si", "Pt", "Pt", "Pt", "Pt", "Pt", "Pt", "Pt", "Pt", "Si", "Si", "Si", "Si", "Cu", "Cu", "Cu", "Cu", "Cu", "Cu", "Cu", "Cu", "Cu", "Cu", "Cu", "Cu", "Cu", "Cu", "Cu", "Cu", "Cu", "Cu", "Cu", "Cu", "Cu", "Cu", "Cu", "Cu", "Cu", "Cu", "Cu", "Cu", "Cu", "Cu", "Cu", "Cu", "Cu", "Cu", "Cu", "Cu", "Cu", "Cu", "Cu", "Cu", "Cu", "Cu", "Cu", "Cu", "Cu", "Cu", "Cu", "Cu", "Cu", "Cu", "Cu", "Cu", "Cu", "Cu", "Cu", "Cu", "Cu", "Cu", "Cu", "Cu", "Cu", "Cu", "Cu", "Cu"], "positions_angstrom": [[-8.349, -5.712, 5.5], [-2.785, -5.712, 5.5], [-8.349, -9.779, 5.5], [-2.785, -1.645, 5.5], [-9.694, -7.745, 5.642], [-4.129, -7.745, 5.642], [-4.129, 0.389, 5.642], [-4.129, -3.678, 5.642], [-7.008, -7.745, 5.645], [-7.008, -3.678, 5.645], [-1.443, 0.389, 5.645], [-7.008, 0.389, 5.645], [-5.566, -7.744, 7.542], [-5.566, -3.677, 7.542], [-5.566, -11.811, 7.542], [-5.566, 0.39, 7.542], [-6.951, -5.711, 7.583], [-6.951, -1.644, 7.583], [-6.951, -9.778, 7.583], [-1.387, -1.644, 7.583], [-9.744, -5.71, 7.583], [-4.179, -5.71, 7.583], [-4.179, 2.424, 7.583], [-4.179, -1.644, 7.583], [-8.346, -5.71, 9.574], [-2.782, -5.71, 9.574], [-8.346, -9.777, 9.574], [-2.782, -1.643, 9.574], [-9.738, -7.743, 9.574], [-4.173, -7.743, 9.574], [-4.173, 0.391, 9.574], [-4.173, -3.676, 9.574], [-6.955, -7.743, 9.574], [-6.955, -3.676, 9.574], [-1.391, 0.391, 9.574], [-6.955, 0.391, 9.574], [-6.947, -5.701, 11.576], [-6.946, -1.676, 11.585], [-6.965, -9.744, 11.59], [-1.401, -1.636, 11.616], [-9.748, -5.704, 11.581], [-4.161, -5.721, 11.616], [-4.198, 2.443, 11.557], [-4.167, -1.641, 11.608], [-5.556, -7.73, 11.662], [-5.532, -3.679, 11.653], [-5.597, -11.795, 11.637], [-5.576, 0.385, 11.639], [-9.784, -7.714, 13.625], [-4.161, -7.768, 13.673], [-4.171, 0.446, 13.594], [-4.123, -3.689, 13.646], [-6.987, -7.696, 13.64], [-6.908, -3.738, 13.654], [-1.425, 0.481, 13.638], [-6.966, 0.333, 13.602], [-8.365, -5.709, 13.631], [-2.744, -5.781, 13.666], [-8.399, -9.706, 13.603], [-2.755, -1.607, 13.682], [-3.592, -2.33, 15.849], [-6.592, 1.006, 15.965], [-4.255, 0.122, 16.039], [-5.382, -4.057, 15.873], [-2.885, -4.794, 15.841], [-6.051, -1.55, 15.523], [-4.658, -6.579, 15.874], [-7.849, -3.257, 15.948], [-6.208, -8.539, 15.879], [-9.435, -5.219, 15.818], [-7.02, -5.868, 15.705], [-7.961, -10.363, 15.848], [-5.549, -11.101, 15.813], [-8.617, -7.75, 15.913], [-7.329, -12.88, 15.874], [-10.355, -9.538, 15.597], [-4.53, -1.302, 17.931], [-2.091, -2.035, 17.922], [-5.184, 1.314, 17.937], [-6.292, -3.001, 17.88], [-3.842, -3.795, 17.903], [-6.927, -0.521, 17.864], [-5.579, -5.551, 17.891], [-3.161, -6.288, 17.93], [-7.235, -7.366, 17.887], [-4.809, -8.137, 17.888], [-7.968, -4.841, 17.875], [-8.976, -9.187, 17.87], [-6.541, -9.946, 17.883], [-9.692, -6.627, 17.882], [-8.292, -11.718, 17.936], [-5.843, -12.501, 17.854], [-5.459, -0.164, 19.937], [-3.025, -0.926, 19.937], [-0.59, -1.689, 19.937], [-7.198, -1.943, 19.937], [-4.764, -2.706, 19.937], [-2.329, -3.468, 19.937], [-6.502, -4.485, 19.937], [-4.068, -5.247, 19.937], [-8.241, -6.264, 19.937], [-5.807, -7.027, 19.937], [-3.372, -7.789, 19.937], [-9.98, -8.043, 19.937], [-7.546, -8.806, 19.937], [-5.111, -9.568, 19.937], [-9.285, -10.585, 19.937], [-6.85, -11.348, 19.937], [-3.372, -2.366, 21.993], [-6.502, 0.938, 21.993], [-4.068, 0.175, 21.993], [-5.111, -4.146, 21.993], [-2.677, -4.908, 21.993], [-5.807, -1.604, 21.993], [-4.416, -6.688, 21.993], [-7.546, -3.383, 21.993], [-6.155, -8.467, 21.993], [-9.285, -5.163, 21.993], [-6.85, -5.925, 21.993], [-7.894, -10.246, 21.993], [-5.459, -11.009, 21.993], [-8.589, -7.704, 21.993], [-7.198, -12.788, 21.993], [-10.328, -9.484, 21.993]]}, "structure_relaxed_by_DFT": {"cell_angstrom": [[-5.564, 4.067, 0.0], [-5.564, -12.201, 0.0], [0.0, 0.0, 27.493]], "elements": ["Si", "Si", "Si", "Si", "Pt", "Pt", "Pt", "Pt", "Pt", "Pt", "Pt", "Pt", "Si", "Si", "Si", "Si", "Pt", "Pt", "Pt", "Pt", "Pt", "Pt", "Pt", "Pt", "Si", "Si", "Si", "Si", "Pt", "Pt", "Pt", "Pt", "Pt", "Pt", "Pt", "Pt", "Pt", "Pt", "Pt", "Pt", "Pt", "Pt", "Pt", "Pt", "Si", "Si", "Si", "Si", "Pt", "Pt", "Pt", "Pt", "Pt", "Pt", "Pt", "Pt", "Si", "Si", "Si", "Si", "Cu", "Cu", "Cu", "Cu", "Cu", "Cu", "Cu", "Cu", "Cu", "Cu", "Cu", "Cu", "Cu", "Cu", "Cu", "Cu", "Cu", "Cu", "Cu", "Cu", "Cu", "Cu", "Cu", "Cu", "Cu", "Cu", "Cu", "Cu", "Cu", "Cu", "Cu", "Cu", "Cu", "Cu", "Cu", "Cu", "Cu", "Cu", "Cu", "Cu", "Cu", "Cu", "Cu", "Cu", "Cu", "Cu", "Cu", "Cu", "Cu", "Cu", "Cu", "Cu", "Cu", "Cu", "Cu", "Cu", "Cu", "Cu", "Cu", "Cu", "Cu", "Cu", "Cu", "Cu"], "positions_angstrom": [[-8.349, -5.712, 5.5], [-2.785, -5.712, 5.5], [-8.349, -9.779, 5.5], [-2.785, -1.645, 5.5], [-9.694, -7.745, 5.642], [-4.129, -7.745, 5.642], [-4.129, 0.389, 5.642], [-4.129, -3.678, 5.642], [-7.008, -7.745, 5.645], [-7.008, -3.678, 5.645], [-1.443, 0.389, 5.645], [-7.008, 0.389, 5.645], [-5.566, -7.744, 7.542], [-5.566, -3.677, 7.542], [-5.566, -11.811, 7.542], [-5.566, 0.39, 7.542], [-6.951, -5.711, 7.583], [-6.951, -1.644, 7.583], [-6.951, -9.778, 7.583], [-1.387, -1.644, 7.583], [-9.744, -5.71, 7.583], [-4.179, -5.71, 7.583], [-4.179, 2.424, 7.583], [-4.179, -1.644, 7.583], [-8.346, -5.71, 9.574], [-2.782, -5.71, 9.574], [-8.346, -9.777, 9.574], [-2.782, -1.643, 9.574], [-9.738, -7.743, 9.574], [-4.173, -7.743, 9.574], [-4.173, 0.391, 9.574], [-4.173, -3.676, 9.574], [-6.955, -7.743, 9.574], [-6.955, -3.676, 9.574], [-1.391, 0.391, 9.574], [-6.955, 0.391, 9.574], [-6.944, -5.702, 11.554], [-6.944, -1.678, 11.567], [-6.964, -9.742, 11.572], [-1.4, -1.636, 11.599], [-9.748, -5.702, 11.56], [-4.157, -5.724, 11.598], [-4.198, 2.447, 11.542], [-4.166, -1.641, 11.592], [-5.558, -7.732, 11.62], [-5.529, -3.683, 11.609], [-5.601, -11.793, 11.593], [-5.574, 0.385, 11.598], [-9.788, -7.705, 13.562], [-4.155, -7.773, 13.608], [-4.167, 0.446, 13.536], [-4.109, -3.695, 13.585], [-6.992, -7.694, 13.576], [-6.9, -3.751, 13.594], [-1.435, 0.487, 13.58], [-6.966, 0.334, 13.543], [-8.364, -5.714, 13.596], [-2.731, -5.799, 13.645], [-8.41, -9.69, 13.58], [-2.75, -1.607, 13.658], [-3.616, -2.326, 15.778], [-6.617, 1.021, 15.883], [-4.278, 0.116, 15.954], [-5.388, -4.055, 15.79], [-2.901, -4.785, 15.776], [-6.083, -1.551, 15.403], [-4.662, -6.574, 15.775], [-7.861, -3.264, 15.864], [-6.217, -8.541, 15.796], [-9.444, -5.226, 15.729], [-7.022, -5.875, 15.622], [-7.963, -10.367, 15.777], [-5.552, -11.105, 15.73], [-8.624, -7.76, 15.835], [-7.336, -12.877, 15.802], [-10.353, -9.556, 15.485], [-4.523, -1.302, 17.838], [-2.088, -2.03, 17.832], [-5.181, 1.32, 17.828], [-6.28, -2.996, 17.78], [-3.834, -3.794, 17.815], [-6.914, -0.523, 17.766], [-5.564, -5.556, 17.791], [-3.15, -6.287, 17.835], [-7.227, -7.362, 17.789], [-4.798, -8.134, 17.786], [-7.957, -4.846, 17.776], [-8.972, -9.189, 17.781], [-6.53, -9.948, 17.791], [-9.684, -6.622, 17.787], [-8.295, -11.716, 17.84], [-5.837, -12.501, 17.756], [-5.456, -0.178, 19.823], [-3.022, -0.941, 19.823], [-0.588, -1.704, 19.823], [-7.195, -1.958, 19.823], [-4.761, -2.72, 19.823], [-2.326, -3.483, 19.823], [-6.5, -4.5, 19.823], [-4.065, -5.262, 19.823], [-8.239, -6.279, 19.823], [-5.804, -7.041, 19.823], [-3.37, -7.804, 19.823], [-9.978, -8.058, 19.823], [-7.543, -8.821, 19.823], [-5.109, -9.583, 19.823], [-9.282, -10.6, 19.823], [-6.848, -11.363, 19.823], [-3.37, -2.381, 21.879], [-6.5, 0.923, 21.879], [-4.065, 0.16, 21.879], [-5.109, -4.161, 21.879], [-2.674, -4.923, 21.879], [-5.804, -1.619, 21.879], [-4.413, -6.702, 21.879], [-7.543, -3.398, 21.879], [-6.152, -8.482, 21.879], [-9.282, -5.177, 21.879], [-6.848, -5.94, 21.879], [-7.891, -10.261, 21.879], [-5.456, -11.024, 21.879], [-8.586, -7.719, 21.879], [-7.195, -12.803, 21.879], [-10.325, -9.499, 21.879]]}, "run_times": ["search of a film's placings with PET-MAD (124 atoms): 60 s on 16 vCPUs (AMD EPYC).", "r²SCAN+rVV10 relaxation of a slab, 5 runs (60 to 124 atoms): 43 to 383 s each on 16 vCPUs (AMD EPYC, Intel Xeon)."]}